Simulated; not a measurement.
{"formula": "C12H8Cl2N4Ni", "space_group": "Fdd2", "property": "electric field gradients and quadrupole couplings", "method": {"name": "r²SCAN+rVV10", "program": "our DFT code", "known_error": "In our tests on 74 crystals, none a known magnet or with a U, 83 quadrupole couplings lay typically 10% from the measured ones, but small ones can be far off, and in four salts with nearly degenerate d orbitals Fe's Mössbauer splittings were mostly 1.6 to 3 times too large."}, "notes": ["The gradients are for atoms at rest. Vzz is the tensor's principal value of largest size. A coupling is the size of eQVzz/h, for the isotope's tabulated quadrupole moment Q (Stone, IAEA, INDC(NDS)-0833, 2021). A site's number counts its element's sites in the structure's order.", "The gradient at Ni is less sure than the known error says. In our repeats of gradients over 0.3 × 10²¹ V/m² that passed our other checks, our DFT code's and VASP's sizes differed by over a quarter at 17 of 48 sites of Ni and 12 of 44 of Ir, against 4% of all others.", "The gradients are those of the magnetic state, whose order, uneven filling of the orbitals or slight distortion can give a site a gradient or an asymmetry that the structure's symmetry forbids. Where it makes a site's atoms differ, the largest is given. An NQR line leaves out the hyperfine field of that order, which would split it.", "Our tests had no ²H, and no ¹⁴N in a molecule. Where water or a CH₃, NH₃ or NH₄ group turns, a measured coupling is an average, and can be far smaller.", "The remaining notes are on the crystal's structure and ground state.", "Without a U, the gap in r²SCAN+rVV10 of a compound with moments on an open d shell can be several times too narrow.", "r²SCAN+rVV10 can choose the wrong magnetic order, or give one to a crystal that really has none."], "caution": "Some of these results are doubtful; see the notes after them.", "values": {"sites": {"Ni": {"Vzz_1e21_V_per_m2": -6.54, "asymmetry": 0.0, "isotope": "61Ni", "quadrupole_coupling_size_MHz": 25.6, "highest_NQR_line_MHz": 12.8}, "C1": {"Vzz_1e21_V_per_m2": 3.14, "asymmetry": 0.67}, "C2": {"Vzz_1e21_V_per_m2": -1.94, "asymmetry": 0.16}, "C3": {"Vzz_1e21_V_per_m2": -3.5, "asymmetry": 0.05}, "C4": {"Vzz_1e21_V_per_m2": 4.3, "asymmetry": 0.3}, "C5": {"Vzz_1e21_V_per_m2": 3.74, "asymmetry": 0.82}, "C6": {"Vzz_1e21_V_per_m2": 2.94, "asymmetry": 0.02}, "N1": {"Vzz_1e21_V_per_m2": -6.74, "asymmetry": 0.2, "isotope": "14N", "quadrupole_coupling_size_MHz": 3.33, "highest_NQR_line_MHz": 2.67}, "N2": {"Vzz_1e21_V_per_m2": -8.2, "asymmetry": 0.11, "isotope": "14N", "quadrupole_coupling_size_MHz": 4.05, "highest_NQR_line_MHz": 3.15}, "H1": {"Vzz_1e21_V_per_m2": 2.78, "asymmetry": 0.08, "isotope": "2H", "quadrupole_coupling_size_MHz": 0.192, "highest_NQR_line_MHz": 0.148}, "H2": {"Vzz_1e21_V_per_m2": 2.74, "asymmetry": 0.04, "isotope": "2H", "quadrupole_coupling_size_MHz": 0.189, "highest_NQR_line_MHz": 0.144}, "H3": {"Vzz_1e21_V_per_m2": 2.71, "asymmetry": 0.07, "isotope": "2H", "quadrupole_coupling_size_MHz": 0.187, "highest_NQR_line_MHz": 0.144}, "H4": {"Vzz_1e21_V_per_m2": 2.89, "asymmetry": 0.04, "isotope": "2H", "quadrupole_coupling_size_MHz": 0.199, "highest_NQR_line_MHz": 0.151}, "Cl": {"Vzz_1e21_V_per_m2": -8.62, "asymmetry": 0.4, "Vzz_axis": "at 89° to its shortest bond (to Ni)", "isotope": "35Cl", "quadrupole_coupling_size_MHz": 17.0, "highest_NQR_line_MHz": 8.74}}}, "structure": {"cell": {"a": 25.865, "b": 26.731, "c": 3.54}, "sites": [["Ni", "8a", 0, 0, 0], ["C", "16b", 0.002, 0.1101, 0.0322], ["C", "16b", 0.0152, 0.3414, 0.6066], ["C", "16b", 0.0223, 0.1972, 0.1362], ["C", "16b", 0.0681, 0.3328, 0.6612], ["C", "16b", 0.0809, 0.4207, 0.5605], ["C", "16b", 0.1009, 0.3735, 0.6336], ["N", "16b", 0.0301, 0.4287, 0.515], ["N", "16b", 0.0543, 0.2272, 0.1647], ["H", "16b", 0.0426, 0.102, 0.9889], ["H", "16b", 0.0824, 0.2957, 0.7232], ["H", "16b", 0.1056, 0.4533, 0.5399], ["H", "16b", 0.1079, 0.1186, 0.4235], ["Cl", "16b", 0.0594, 0.0234, 0.5084]], "relaxed_in": "r²SCAN+rVV10", "starting_structure": "a measured one from the Crystallography Open Database"}, "ground_state": {"method": "r²SCAN+rVV10", "program": "our DFT code", "energy_above_hull_meV_per_atom": 274, "magnetic_order": "ferromagnetic", "kind_of_order_is_decided_in_this_method": false}, "notes_on_the_results": {"notes": ["By Löwdin's projections, Cl's p orbital along the axis of Vzz holds 1.95 electrons, and the two across it 1.83 each on average. These counts move charge from anions to cations, so they compare only between sites with like neighbours, and to about 0.03 electron. In our tests an imbalance of under 0.2 electron followed the gradient poorly.", "Where the asymmetry is near 1, Vzz's sign and axis say little.", "The remaining notes are on the crystal's structure and ground state.", "The crystal's relaxation began in space group Cc with 54 atoms in the primitive cell, and ended within 0.03 Å of the higher symmetry of space group Fdd2.", "The magnetic order is undecided, since the lowest states are too close to rank with confidence."]}, "run_times": {"this_property": ["Our DFT code, r²SCAN+rVV10 single point with electric field gradients (54 atoms, 120 k-points, spin-polarised): 2.5 min on 16 vCPUs (AMD EPYC).", "Our DFT code, r²SCAN+rVV10 single point (54 atoms, 120 k-points, spin-polarised): 2.8 min on 16 vCPUs (AMD EPYC).", "Together these used 86 vCPU-minutes."]}}